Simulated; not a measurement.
{"formula": "Ba3ScAl2O8", "space_group": "C2/m", "property": "magnetic ground state among collinear orders", "method": {"name": "r²SCAN", "program": "dft", "known_error": "On insulators without a U in our tests, it told rightly whether a magnet has a net moment or is an antiferromagnet in 124 of 135, missed measured ordered moments by 0.4 μB on average, and gave an order to 9 of 22 that really have none. Its competing phases and elements may have used any of our builds. Put on one zero, their energies agreed within 0.13 meV per atom in nine of ten, but about one magnetic run in fifty ended in another state."}, "notes": ["The moments are spins alone, and a site's is that within a sphere whose radius is about 0.4 of its atom's shortest bond.", "A label such as O2 counts that element's sites, in the structure's order.", "Where the moments lie on non-metals, the gap in r²SCAN can be far narrower than a hybrid functional's."], "caution": "Some of these results are doubtful; see the notes after them.", "structure": {"cell": {"a": 9.98, "b": 5.725, "c": 7.374, "beta": 93.5}, "sites": [["Ba", "2a", 0, 0, 0], ["Ba", "4i", 0.3313, 0, 0.335], ["Sc", "2c", 0, 0, 0.5], ["Al", "4i", 0.3423, 0, 0.7621], ["O", "4i", 0.1688, 0, 0.701], ["O", "4i", 0.3797, 0, 0.9986], ["O", "8j", 0.0884, 0.2524, 0.3383]], "relaxed_in": "r²SCAN", "starting_structure": "a calculated one from the Alexandria database"}, "values": {"magnetic_order": "ferromagnetic", "kind_of_order_is_decided_in_this_method": false, "net_moment_μB_per_formula_unit": 1.0, "magnetisation_T": 0.055, "site_moments_μB": {"O2": 0.4}, "list_of_orders_from_another_structure_or_filling": [{"order": "parallel spins (0.3 μB on O)", "energy_meV_per_magnetic_atom": 0}, {"order": "spins opposed in none of the O–O pairs at 3.32 Å and all at 7.43 Å (0.3 μB on O)", "energy_meV_per_magnetic_atom": 4.9}, {"order": "spins opposed in 1/3 of the O–O pairs at 3.32 Å and all at 7.43 Å (0.3 μB on O)", "energy_meV_per_magnetic_atom": 6.6}, {"order": "spins opposed in 1/3 of the O–O pairs at 3.32 Å and none at 7.43 Å (0.3 μB on O)", "energy_meV_per_magnetic_atom": 6.8}]}, "ground_state": {"method": "r²SCAN", "program": "dft", "energy_above_hull_meV_per_atom": 53}, "notes_on_the_results": {"notes": ["By their coarse meshes of k-points, the list's energies can be several meV off.", "The runs in the list of orders had another structure, spin state or filling of the orbitals than the ground state, so their energies don't measure the coupling of its spins.", "The crystal's relaxation began in space group P-3m1 with 14 atoms in the primitive cell, and didn't keep that symmetry.", "The magnetic order is undecided, since the lowest states are too close to rank with confidence. One of them has opposed spins and no net moment, and the values are for another.", "This is the lowest state found from ten collinear starts. The list's distances and energies, per magnetic atom, are from rougher runs with fewer k-points, on the structure to which parallel spins first relaxed. With the two compared states relaxed and with the full k-points, the best other state (spins opposed in 2/3 of the pairs at 3.32 Å and all at 7.43 Å) lies 0.8 meV per magnetic atom higher. The list leaves out further states, from +7.0 up. The atoms that count as magnetic here are 1/4 of the O.", "Parallel spins gain 136 meV per magnetic atom by a distortion that changes the crystal's symmetry, to which an opposed order led, and the comparison allows for that."]}}